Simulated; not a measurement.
{"material": "Pnnm CrB₄(001) on Fm-3m ThN(111)", "family": "joints between two conductors", "design": {"substrate": "ThN", "film": "CrB4", "fit": 1}, "method": "One abrupt interface between two stoichiometric slabs in vacuum, at 0 K, with the film strained to the substrate. Indices are on the axes of each space group's standard setting. Each crystal was relaxed beforehand in r²SCAN+rVV10 in VASP. The learned potential PET-MAD ranked its faces and endings, and with D3 chose the arrangement, and but for magnetic metals and some other magnets set the film's thinning and inner displacements and each slab's far face, which DFT holds as they are. r²SCAN+rVV10 in our DFT code (PAW, 480 eV, dipole correction) relaxed up to 6 Å on each side of the interface, and the same atoms of each slab alone, for up to three pairs of endings. The values are those of the pair with the highest work of separation less the cost of its two cuts, which is the potential's less what the bare slabs gain in DFT.", "check_against_measurements": {"summary": "The works were compared with published values for 30 pairs. The 6 pairs of solid elements, whose values rest on estimated surface energies, were 0.27 J/m² off (root mean square), but the 24 of a metal on a carbide, nitride or boride, mostly measured as liquid drops and then raised by 28% (the median by which the solid metals' calculated surface energies exceed their liquids' measured surface tensions), were 1.3 J/m² too high on average, and their differences hardly beat predicting none (1.15 against 1.26 J/m²). The work functions of 41 faces, nearly all of elements, were 0.31 eV off, and 0.11 eV too low on average. Works between other compounds, and the distance, are unchecked. About a fifth of the library was added after this comparison: most of its magnets, ordered alloys and semimetals, every crystal of over 24 atoms, and those with Pr, Nd or a noble gas.", "properties": {"work of separation": {"bar": "missed, with an error in a change of 1.18 J/m², against a bar of 0.45 and 1.44 for predicting no change", "least_change_taken_as_resolved": "1.45 J/m²"}, "contact potential": {"bar": "missed, with an error in a change of 0.41 eV, against a bar of 0.30 and 0.82 for predicting no change", "least_change_taken_as_resolved": "0.45 eV"}}}, "warnings": ["Nothing tests how far the two crystals would react in time, or whether this interface could be grown. Other faces, endings or oxygen contents can give very different values."], "substrate": {"formula": "ThN", "space_group": "Fm-3m", "lattice_lengths_A": [5.16, 5.16, 5.16], "face": "(111)", "cells_in_the_ending": 1, "outer_planes_before_relaxing": "Th, N at 1.5 Å, Th at 3.0 Å", "on_the_relaxed_bare_face": "each element's outermost atom lies at a depth of 0.0 Å for Th and 1.4 Å for N", "bare_work_function_eV": 3.7}, "film": {"formula": "CrB4", "space_group": "Pnnm", "lattice_lengths_A": [4.706, 5.452, 2.845], "face": "(001)", "cells_in_the_ending": 1, "outer_planes_before_relaxing": "CrB₄, CrB₄ at 1.4 Å, CrB₄ at 2.8 Å", "on_the_relaxed_bare_face": "each element's outermost atom lies at a depth of 0.0 Å for B and 0.1 Å for Cr", "note": "The lattice lengths are the unstrained crystal's, and the bare levels the strained film's.", "bare_work_function_eV": 4.8}, "fit": "4 cells of CrB₄(001) on 9 of ThN(111), with [2-10] along [10-1], in 103.8 Å² and 212 atoms; the film is strained by +0.7% and +0.4% in the plane and +0.1% along its normal", "values": {"work_of_separation_J_per_m2": 3.74, "shortest_distance_across_A": 2.58, "contact_potential_eV": 1.1}, "standard_errors": {}, "definitions": {"work_of_separation_J_per_m2": "The energy to part the interface into two relaxed slabs, with the film still strained.", "shortest_distance_across_A": "The shortest distance between an atom of the substrate and one of the film.", "contact_potential_eV": "The film's work function less the substrate's, on the bare faces that join."}, "search": ["the learned potential PET-MAD, with D3's dispersion, relaxed 32 placings of 2 pairs of endings, and has a work of separation of 3.81 J/m² for this one", "ThN ends, before relaxing and in one cell of its face, in Th, N at 1.5 Å, Th at 3.0 Å", "CrB₄ ends, before relaxing and in one cell of its face, in CrB₄, CrB₄ at 1.4 Å, CrB₄ at 2.8 Å"], "other_endings": ["in the same DFT with ThN ending in N, Th at 1.5 Å, N at 3.0 Å, which ranks 0.95 J/m² behind: contact potential +0.23 eV and work of separation 2.80 J/m², with a bare work function of 4.57 eV for ThN and B–N nearest across (its joined cell's furthest atom, of N, moved 1.81 Å; less sure, for a rearranged joined cell)"], "bonding": "shortest distance across 2.58 Å (B–Th, the film's atom first); contacts within 1.17 times their covalent radii and 0.7 Å of both atoms' shortest: B–Th 28.9 per nm² at 2.58–3.30 Å, Cr–Th 7.7 per nm² at 2.67–3.31 Å", "structure": {"cell_A": [[10.947, 0.0, 0.0], [-5.473, 9.48, 0.0], [0.0, 0.0, 33.6]], "symbols": "N Th N Th N Th N Th N Th N Th N Th N Th N Th N Th N Th N Th N Th N Th N Th N Th N Th N Th N Th N Th N Th N Th N Th N Th N Th N Th N Th N Th N Th N Th N Th N Th N Th N Th N Th N Th Cr B B B B Cr B B B B Cr B B B B Cr B B B B Cr B B B B Cr B B B B Cr B B B B Cr B B B B Cr B B B B Cr B B B B Cr B B B B Cr B B B B Cr B B B B Cr B B B B Cr B B B B Cr B B B B Cr B B B B Cr B B B B Cr B B B B Cr B B B B Cr B B B B Cr B B B B Cr B B B B Cr B B B B Cr B B B B Cr B B B B Cr B B B B Cr B B B B", "substrate_atoms": 72, "positions_from_the_learned_potential_A": [[1.82, 1.05, 6.61], [10.94, 0.0, 7.38], [-0.0, 2.11, 9.25], [1.82, 1.05, 10.49], [0.01, 0.0, 11.95], [0.01, 2.12, 13.47], [1.86, 1.06, 14.93], [5.45, 9.46, 16.23], [-0.01, 4.21, 6.61], [9.12, 3.16, 7.38], [-1.82, 5.27, 9.25], [-0.0, 4.21, 10.49], [-1.82, 3.17, 11.96], [-1.79, 5.28, 13.49], [0.03, 4.23, 14.93], [-1.78, 3.16, 16.3], [-1.83, 7.37, 6.61], [7.3, 6.32, 7.38], [-3.65, 8.43, 9.25], [-1.83, 7.37, 10.49], [-3.65, 6.32, 11.96], [-3.63, 8.44, 13.47], [-1.78, 7.41, 14.95], [-3.62, 6.37, 16.28], [5.47, 1.05, 6.61], [3.65, 0.0, 7.38], [3.65, 2.11, 9.25], [5.47, 1.05, 10.49], [-1.83, 9.48, 11.96], [3.62, 2.09, 13.5], [5.42, 1.03, 14.94], [3.64, 0.0, 16.55], [3.64, 4.21, 6.61], [1.82, 3.16, 7.38], [1.82, 5.27, 9.25], [3.65, 4.21, 10.49], [1.82, 3.16, 11.96], [1.8, 5.25, 13.51], [3.58, 4.18, 14.92], [1.78, 3.13, 16.52], [1.82, 7.37, 6.61], [-0.0, 6.32, 7.38], [-0.0, 8.43, 9.25], [1.82, 7.37, 10.49], [0.0, 6.32, 11.96], [-0.02, 8.41, 13.52], [1.79, 7.38, 14.86], [0.0, 6.31, 16.59], [9.12, 1.05, 6.61], [7.3, 0.0, 7.38], [7.3, 2.11, 9.25], [9.12, 1.05, 10.49], [7.28, 0.0, 11.94], [7.29, 2.1, 13.45], [9.1, 1.04, 14.83], [7.3, 0.01, 16.33], [7.29, 4.21, 6.61], [5.47, 3.16, 7.38], [5.47, 5.27, 9.25], [7.3, 4.21, 10.49], [5.47, 3.16, 11.94], [5.47, 5.26, 13.44], [7.34, 4.23, 14.87], [5.48, 3.2, 16.23], [5.47, 7.37, 6.61], [3.65, 6.32, 7.38], [3.65, 8.43, 9.25], [5.47, 7.37, 10.49], [3.64, 6.31, 11.94], [3.64, 8.43, 13.44], [5.46, 7.37, 14.82], [3.63, 6.32, 16.27], [0.63, 0.36, 26.96], [4.25, 4.87, 26.91], [-4.36, 7.69, 26.91], [3.74, 6.44, 26.99], [7.1, 6.12, 26.98], [5.42, 6.28, 25.67], [7.06, 4.89, 25.75], [3.77, 7.66, 25.75], [5.47, 8.33, 25.72], [5.36, 4.22, 25.72], [0.63, 0.36, 24.26], [4.37, 4.86, 24.28], [6.46, 7.69, 24.28], [3.81, 6.5, 24.27], [7.03, 6.06, 24.27], [5.41, 6.28, 22.87], [7.1, 4.91, 22.87], [3.73, 7.65, 22.87], [5.49, 8.32, 22.87], [5.34, 4.23, 22.87], [0.63, 0.35, 21.44], [4.42, 4.85, 21.46], [6.4, 7.71, 21.46], [3.78, 6.46, 21.49], [7.06, 6.1, 21.48], [5.42, 6.29, 20.13], [7.14, 5.04, 20.01], [3.7, 7.58, 20.05], [5.36, 8.33, 20.04], [5.45, 4.24, 20.01], [0.63, 0.35, 18.76], [4.55, 4.87, 18.64], [6.1, 7.69, 18.58], [3.73, 6.34, 18.83], [7.17, 6.39, 18.86], [-2.11, 5.1, 26.96], [6.99, 0.12, 26.91], [-1.63, 2.95, 26.91], [6.48, 1.7, 26.99], [9.83, 1.38, 26.98], [8.15, 1.54, 25.67], [9.8, 0.15, 25.75], [6.5, 2.92, 25.75], [8.21, 3.59, 25.72], [2.63, 8.96, 25.72], [-2.11, 5.1, 24.26], [7.11, 0.12, 24.28], [9.2, 2.95, 24.28], [6.54, 1.76, 24.27], [9.76, 1.32, 24.27], [8.15, 1.54, 22.87], [9.83, 0.17, 22.87], [6.47, 2.91, 22.87], [8.22, 3.58, 22.87], [2.61, 8.97, 22.87], [-2.09, 5.1, 21.47], [7.13, 0.11, 21.47], [9.16, 2.97, 21.47], [6.52, 1.74, 21.46], [9.78, 1.34, 21.46], [8.15, 1.55, 20.12], [9.8, 0.24, 20.0], [6.48, 2.84, 20.0], [8.15, 3.62, 20.05], [2.65, 8.96, 20.07], [-2.11, 5.1, 18.71], [7.02, 0.12, 18.91], [-1.67, 2.97, 18.9], [6.55, 1.73, 18.6], [9.73, 1.35, 18.59], [2.0, 7.47, 26.96], [0.14, 2.5, 26.91], [2.48, 5.32, 26.91], [-0.36, 4.07, 26.99], [2.99, 3.75, 26.98], [1.31, 3.91, 25.67], [2.96, 2.52, 25.75], [-0.34, 5.29, 25.75], [1.36, 5.96, 25.72], [1.26, 1.85, 25.72], [2.0, 7.47, 24.26], [0.27, 2.49, 24.28], [2.35, 5.32, 24.28], [-0.3, 4.13, 24.27], [2.92, 3.69, 24.27], [1.31, 3.91, 22.87], [2.99, 2.54, 22.87], [-0.37, 5.28, 22.87], [1.38, 5.95, 22.87], [1.24, 1.86, 22.87], [1.98, 7.46, 21.48], [0.32, 2.48, 21.45], [2.3, 5.33, 21.46], [-0.3, 4.11, 21.45], [2.94, 3.71, 21.45], [1.32, 3.91, 20.04], [3.0, 2.63, 20.0], [-0.36, 5.2, 19.98], [1.34, 5.97, 20.0], [1.32, 1.85, 20.0], [2.01, 7.47, 18.7], [0.16, 2.45, 18.7], [2.2, 5.36, 18.56], [-0.3, 4.08, 18.53], [3.07, 3.9, 18.71], [4.73, 2.73, 26.96], [-2.59, 7.24, 26.91], [5.21, 0.58, 26.91], [-3.1, 8.81, 26.99], [0.26, 8.49, 26.98], [-1.43, 8.65, 25.67], [0.22, 7.26, 25.75], [2.4, 0.55, 25.75], [4.1, 1.22, 25.72], [-1.48, 6.59, 25.72], [4.73, 2.73, 24.26], [-2.47, 7.23, 24.28], [5.09, 0.58, 24.28], [-3.04, 8.87, 24.27], [0.18, 8.43, 24.27], [-1.43, 8.65, 22.87], [0.26, 7.28, 22.87], [2.36, 0.54, 22.87], [4.12, 1.21, 22.87], [-1.5, 6.6, 22.87], [4.73, 2.72, 21.45], [-2.4, 7.23, 21.45], [5.04, 0.59, 21.45], [-3.05, 8.84, 21.44], [0.18, 8.44, 21.45], [-1.43, 8.63, 20.04], [0.28, 7.35, 19.99], [2.35, 0.4, 19.98], [4.03, 1.2, 20.01], [-1.4, 6.58, 20.01], [4.71, 2.72, 18.74], [-2.16, 7.19, 18.53], [5.2, 0.62, 18.73], [-3.25, 8.48, 18.67], [0.2, 8.48, 18.52]], "relaxed_positions_A": [[1.82, 1.05, 6.61], [10.94, 0.0, 7.38], [-0.0, 2.11, 9.25], [1.82, 1.05, 10.49], [0.0, -0.0, 11.93], [0.01, 2.11, 13.49], [1.88, 1.08, 15.01], [5.43, 9.46, 16.27], [-0.01, 4.21, 6.61], [9.12, 3.16, 7.38], [-1.82, 5.27, 9.25], [-0.0, 4.21, 10.49], [-1.82, 3.16, 11.95], [-1.8, 5.29, 13.49], [0.03, 4.24, 15.01], [-1.76, 3.15, 16.37], [-1.83, 7.37, 6.61], [7.3, 6.32, 7.38], [-3.65, 8.43, 9.25], [-1.83, 7.37, 10.49], [-3.65, 6.34, 11.94], [-3.63, 8.45, 13.49], [-1.75, 7.4, 15.04], [-3.62, 6.44, 16.33], [5.47, 1.05, 6.61], [3.65, 0.0, 7.38], [3.65, 2.11, 9.25], [5.47, 1.05, 10.49], [-1.81, 9.49, 11.95], [3.64, 2.1, 13.51], [5.41, 1.03, 15.04], [3.66, 0.01, 16.59], [3.64, 4.21, 6.61], [1.82, 3.16, 7.38], [1.82, 5.27, 9.25], [3.65, 4.21, 10.49], [1.84, 3.17, 11.95], [1.8, 5.25, 13.54], [3.58, 4.16, 15.01], [1.78, 3.12, 16.58], [1.82, 7.37, 6.61], [-0.0, 6.32, 7.38], [-0.0, 8.43, 9.25], [1.82, 7.37, 10.49], [0.03, 6.34, 11.94], [-0.02, 8.43, 13.55], [1.77, 7.36, 14.93], [0.04, 6.33, 16.66], [9.12, 1.05, 6.61], [7.3, 0.0, 7.38], [7.3, 2.11, 9.25], [9.12, 1.05, 10.49], [7.29, -0.01, 11.93], [7.3, 2.11, 13.47], [9.06, 1.06, 14.89], [7.34, 0.02, 16.42], [7.29, 4.21, 6.61], [5.47, 3.16, 7.38], [5.47, 5.27, 9.25], [7.3, 4.21, 10.49], [5.45, 3.16, 11.92], [5.48, 5.27, 13.47], [7.4, 4.26, 14.99], [5.54, 3.26, 16.3], [5.47, 7.37, 6.61], [3.65, 6.32, 7.38], [3.65, 8.43, 9.25], [5.47, 7.37, 10.49], [3.62, 6.32, 11.94], [3.63, 8.44, 13.48], [5.45, 7.36, 14.85], [3.64, 6.36, 16.33], [0.62, 0.35, 27.05], [4.24, 4.86, 26.99], [-4.37, 7.69, 26.99], [3.73, 6.44, 27.07], [7.09, 6.11, 27.07], [5.41, 6.28, 25.75], [7.05, 4.89, 25.84], [3.76, 7.66, 25.83], [5.46, 8.33, 25.8], [5.35, 4.22, 25.8], [0.62, 0.35, 24.34], [4.36, 4.86, 24.36], [6.45, 7.69, 24.36], [3.8, 6.5, 24.36], [7.02, 6.05, 24.36], [5.4, 6.28, 22.96], [7.09, 4.91, 22.96], [3.72, 7.64, 22.96], [5.48, 8.32, 22.96], [5.33, 4.23, 22.96], [0.61, 0.35, 21.55], [4.4, 4.85, 21.54], [6.41, 7.7, 21.54], [3.77, 6.47, 21.56], [7.04, 6.08, 21.55], [5.4, 6.28, 20.15], [7.09, 4.92, 20.12], [3.72, 7.64, 20.12], [5.41, 8.33, 20.12], [5.4, 4.23, 20.12], [0.64, 0.35, 18.83], [4.44, 4.86, 18.75], [6.31, 7.69, 18.74], [3.69, 6.38, 18.91], [7.12, 6.18, 18.9], [-2.12, 5.09, 27.05], [6.98, 0.12, 26.99], [-1.64, 2.95, 26.99], [6.47, 1.7, 27.07], [9.83, 1.37, 27.07], [8.14, 1.54, 25.75], [9.79, 0.15, 25.84], [6.5, 2.92, 25.83], [8.2, 3.59, 25.8], [2.62, 8.96, 25.8], [-2.12, 5.09, 24.34], [7.1, 0.12, 24.36], [9.19, 2.95, 24.36], [6.53, 1.76, 24.36], [9.75, 1.31, 24.36], [8.14, 1.54, 22.96], [9.83, 0.17, 22.96], [6.46, 2.9, 22.96], [8.22, 3.58, 22.96], [2.6, 8.97, 22.96], [-2.11, 5.09, 21.56], [7.1, 0.11, 21.55], [9.18, 2.96, 21.55], [6.52, 1.75, 21.54], [9.77, 1.32, 21.54], [8.14, 1.54, 20.14], [9.81, 0.18, 20.08], [6.48, 2.9, 20.09], [8.17, 3.6, 20.14], [2.65, 8.96, 20.13], [-2.15, 5.06, 18.79], [6.96, 0.13, 19.01], [-1.64, 2.96, 18.99], [6.51, 1.74, 18.71], [9.76, 1.34, 18.69], [1.99, 7.46, 27.05], [0.14, 2.49, 26.99], [2.47, 5.32, 26.99], [-0.37, 4.07, 27.07], [2.98, 3.74, 27.07], [1.3, 3.91, 25.75], [2.95, 2.52, 25.84], [-0.35, 5.29, 25.83], [1.36, 5.96, 25.8], [1.25, 1.85, 25.8], [1.99, 7.46, 24.34], [0.26, 2.49, 24.36], [2.34, 5.32, 24.36], [-0.31, 4.13, 24.36], [2.91, 3.68, 24.36], [1.3, 3.91, 22.96], [2.98, 2.54, 22.96], [-0.38, 5.27, 22.96], [1.37, 5.95, 22.96], [1.23, 1.86, 22.96], [1.98, 7.46, 21.57], [0.28, 2.48, 21.53], [2.3, 5.33, 21.52], [-0.31, 4.13, 21.53], [2.92, 3.71, 21.52], [1.3, 3.9, 20.13], [2.97, 2.55, 20.07], [-0.37, 5.25, 20.04], [1.34, 5.96, 20.06], [1.28, 1.86, 20.09], [2.01, 7.49, 18.79], [0.16, 2.45, 18.81], [2.22, 5.34, 18.62], [-0.31, 4.09, 18.59], [3.03, 3.85, 18.83], [4.73, 2.72, 27.05], [-2.6, 7.23, 26.99], [5.21, 0.58, 26.99], [-3.11, 8.81, 27.07], [0.25, 8.48, 27.07], [-1.43, 8.65, 25.75], [0.21, 7.26, 25.84], [2.39, 0.55, 25.83], [4.09, 1.22, 25.8], [-1.49, 6.59, 25.8], [4.72, 2.72, 24.34], [-2.48, 7.23, 24.36], [5.08, 0.58, 24.36], [-3.05, 8.87, 24.36], [0.17, 8.42, 24.36], [-1.44, 8.65, 22.96], [0.25, 7.28, 22.96], [2.35, 0.53, 22.96], [4.11, 1.21, 22.96], [-1.51, 6.6, 22.96], [4.73, 2.73, 21.55], [-2.43, 7.22, 21.52], [5.06, 0.59, 21.53], [-3.06, 8.85, 21.52], [0.17, 8.42, 21.52], [-1.44, 8.64, 20.13], [0.24, 7.3, 20.04], [2.37, 0.51, 20.06], [4.05, 1.21, 20.09], [-1.46, 6.59, 20.07], [4.71, 2.72, 18.82], [-2.3, 7.21, 18.63], [5.19, 0.61, 18.84], [-3.18, 8.67, 18.79], [0.2, 8.48, 18.57]], "largest_force_eV_per_A": 0.047}, "run_times": ["structure search with the learned potential PET-MAD and D3 (212 atoms): 479 s on 16 vCPUs (AMD EPYC).", "r²SCAN+rVV10 relaxation of a slab in our DFT code, 5 runs (72 to 212 atoms): 120 to 2,870 s each on 16 vCPUs (Intel Xeon).", "r²SCAN+rVV10 single point of a slab in our DFT code, 5 runs (72 to 212 atoms): 60 to 540 s each on 16 vCPUs (Intel Xeon)."]}